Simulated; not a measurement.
{"material": "amorphous SiO₂/largely crystalline HfO₂ with an oxide layer of 50% Gd and 50% P", "family": "dipole layers between amorphous silica and largely crystalline hafnia", "design": {"dopant": "P", "codopant": "Gd", "share": 50}, "added_cations_1e14_per_cm2": {"Gd": 3.63, "P": 3.63}, "method": "Learned potentials made this structure. NEP89 quenched the two films, and PET-MAD relaxed them, and then, with every mass set to 25 u, melted the middle of the stack at 5000 K, held it at 3200 K for 4.5 ps, cooled it to 1400 K in 9 ps and then to 100 K, and relaxed it. r²SCAN in VASP at 420 eV (PAW, Γ point, dipole correction) then relaxed it for up to 12 steps, towards 0.12 eV/Å. Atoms tagged 0 stayed where the potentials put them, and those tagged 2 moved as one body. A threshold shift is the vacuum step of a blank, which is the same stack with a layer of HfO₂, less this stack's. The learned potential is poor for open 4f shells, so it melted Y in place of Gd, and only the DFT relaxation tells the two apart. There Gd is trivalent, with its 4f electrons held in the core, so their levels are left out of the gap. In trials with P alone, no chain of bonds joined the silica to the hafnia in 3 of 16 cells. The shift of such a cell is that of two separate faces with the oxide between them, and not of a bonded gate stack. Our DFT code has no PAW file of Eu, Gd or Yb with 4f in the core, so VASP calculated these cells. The undoped ones are our DFT code's.", "check_against_measurements": "This method missed its check: for six elements, differences between mean shifts were 0.32 V off, where 0.25 was allowed and predicting no change gives 0.44. That supports a large change's direction, and not its size. The other quantities are unchecked. Measured with Gd alone, in other stacks: about −0.35 V from a cap of unknown dose, though +0.11 V without the gate's silicon overlayer (Caraveo-Frescas et al., Applied Physics Letters, 2012). No measured shift was compared for P.", "limits": "There is no silicon channel, gate metal or fixed charge, and the layer was put at the interface by hand. The potentials have no explicit long-range electrostatics. PET-MAD's energies favour large dipoles more than r²SCAN's do, so it probably exaggerates differences between layers. The slab's free faces can set its gap. The melt's height is fixed by an assumed volume for each oxide, which the added thickness mostly repeats.", "note": "This is one small glass. Its step scatters from glass to glass by 0.6 to 1.2 V, depending on the layer, so only the mean of many is a prediction. A state's shares are of its weight inside VASP's PAW spheres, and another division would give other shares.", "zero_of_the_shifts": "The blank only adds HfO₂ to HfO₂, which should shift nothing, yet its vacuum step lies 0.26 ± 0.05 V from that of the stack with no layer, for an unknown cause. So the zero of these shifts is unsure by about that much, and those from the blank were mostly more negative than the measured ones.", "threshold_shift_of_all_cells_V": {"mean": -0.364, "standard_error": 0.089, "cells": 127, "mean_from_the_stack_with_no_layer": -0.092}, "r2SCAN": {"vacuum_step_hafnia_less_silica_eV": -2.003, "slab_gap_eV": 3.559, "highest_filled_state_shares": {"O": 0.97, "Si": 0.01, "Hf": 0.0, "Gd": 0.02, "P": 0.0}, "lowest_empty_state_shares": {"O": 0.13, "Si": 0.0, "Hf": 0.86, "Gd": 0.01, "P": 0.0}, "threshold_shift_V": 0.385, "largest_force_left_eV_per_angstrom": 0.208, "dopants": {"Gd": {"effective_coordination_number": 5.3, "oxygen_bond_angstrom": 2.284, "share_of_its_oxygens_on_Si": 0.32, "share_of_its_oxygens_on_Hf": 0.58}, "P": {"effective_coordination_number": 3.95, "oxygen_bond_angstrom": 1.534, "share_of_its_oxygens_on_Si": 0.12, "share_of_its_oxygens_on_Hf": 0.75}}, "Si_O_Si_bridges": 44, "oxygens_on_one_Si": 8, "O_O_bonds": 0}, "structure_from_the_learned_potentials": {"cell_angstrom": [10.5, 10.5, 30.0], "elements": "O O O O Si O Si O O O O O Si O O Si Si Si O Si Si O O O Si O Si O O Si O O O Si O O O O O Si Si O O Si O O O O O Si Si O O O O O O Si Si O Si O O O Si Si O O Si O O Si O O Hf Hf O O O O O O O O O Hf Hf O Hf O Hf Hf Hf Hf O O Hf O Hf O O O O O O O O Hf Hf O Hf Hf Hf O O O Hf O O O O O O Hf O Hf O O O O O O Hf Hf O O O Hf O O O O Hf Hf Gd P O P Gd P O O O O O O O O Gd O O P O O Gd O O O", "tags": "101100001101111010111001000011101101111100010001011101000000111001010010112112121122211212111222212212111212222211222221211211111212212111122212111111111111111111111111", "positions_angstrom": [[4.324, 8.307, 10.209], [8.443, 6.073, 7.949], [6.305, 5.295, 12.843], [5.076, 10.124, 11.948], [9.724, 2.888, 8.431], [2.887, 0.908, 8.135], [4.263, 3.494, 7.103], [10.034, 6.24, 5.94], [0.921, 9.414, 10.129], [10.321, 8.65, 12.276], [4.219, 4.968, 6.436], [10.319, 6.475, 10.215], [3.518, 1.787, 9.329], [4.58, 5.751, 10.814], [1.755, 4.448, 10.824], [7.697, 0.242, 5.96], [10.453, 1.442, 13.037], [8.454, 5.959, 6.316], [6.788, 1.594, 11.199], [1.94, 3.056, 11.602], [4.933, 5.978, 12.398], [3.634, 6.554, 8.298], [2.22, 6.694, 6.134], [1.076, 0.369, 12.591], [1.938, 1.7, 7.049], [7.77, 4.581, 5.726], [6.352, 8.117, 6.22], [4.83, 7.526, 6.076], [7.981, 5.868, 10.515], [5.876, 0.368, 10.75], [8.134, 3.495, 12.162], [3.028, 2.708, 6.347], [8.915, 8.773, 9.141], [9.083, 5.666, 9.396], [8.655, 2.882, 7.243], [9.02, 2.18, 9.782], [4.884, 7.586, 12.653], [0.544, 2.804, 12.341], [7.311, 3.739, 14.829], [8.304, 2.143, 11.28], [7.491, 9.409, 8.603], [9.236, 10.458, 5.517], [0.541, 7.594, 8.034], [1.091, 9.45, 11.784], [6.641, 9.567, 5.488], [3.904, 3.24, 8.695], [10.012, 4.357, 9.065], [6.79, 9.785, 9.988], [6.643, 8.289, 7.803], [3.746, 6.826, 9.879], [7.585, 4.412, 13.403], [2.63, 8.988, 12.155], [7.672, 0.173, 7.595], [0.592, 6.088, 12.569], [0.144, 10.117, 7.802], [0.609, 8.67, 5.633], [5.844, 3.1, 6.932], [0.024, 8.908, 8.882], [0.727, 7.261, 6.434], [7.322, 1.73, 5.408], [1.127, 5.919, 11.071], [2.482, 1.966, 10.553], [2.271, 6.882, 10.517], [1.306, 0.767, 5.877], [0.179, 10.134, 6.171], [4.181, 8.781, 11.777], [0.671, 2.4, 7.85], [8.738, 5.532, 13.669], [3.73, 6.478, 6.7], [7.495, 7.1, 5.674], [4.816, 0.978, 9.73], [7.357, 3.101, 6.315], [7.816, 3.462, 20.219], [10.31, 1.865, 20.956], [7.496, 7.097, 24.164], [1.237, 7.432, 20.486], [2.62, 5.437, 16.874], [8.644, 1.847, 24.592], [0.103, 3.706, 19.202], [8.97, 3.599, 22.779], [3.153, 9.6, 17.0], [7.472, 8.457, 18.857], [3.394, 5.344, 24.589], [0.997, 3.594, 22.586], [0.958, 8.847, 24.544], [6.935, 10.152, 17.938], [3.019, 7.529, 16.919], [8.646, 8.845, 24.592], [1.543, 3.325, 20.505], [6.245, 3.599, 22.579], [0.699, 0.096, 20.298], [3.885, 3.703, 17.199], [1.082, 5.315, 18.326], [7.497, 3.597, 24.165], [3.4, 8.851, 24.588], [6.204, 8.849, 24.533], [4.836, 8.849, 23.058], [10.315, 8.873, 20.927], [10.088, 8.848, 23.069], [3.399, 1.848, 24.588], [10.158, 1.722, 14.599], [3.716, 3.597, 22.771], [4.901, 1.849, 20.939], [4.676, 7.355, 15.656], [5.093, 5.25, 20.862], [3.72, 7.098, 22.779], [10.446, 0.703, 18.513], [4.836, 1.849, 23.058], [7.5, 0.096, 24.165], [0.955, 1.849, 24.546], [10.087, 1.848, 23.071], [2.249, 3.596, 24.168], [3.941, 0.065, 20.505], [2.091, 7.179, 18.645], [8.969, 7.1, 22.773], [6.199, 5.348, 24.536], [2.249, 7.097, 24.169], [6.246, 7.096, 22.577], [0.998, 7.1, 22.585], [2.283, 9.302, 20.261], [3.719, 0.1, 22.772], [2.625, 3.771, 18.783], [2.32, 1.398, 20.378], [2.254, 0.097, 24.17], [5.0, 7.231, 18.011], [5.901, 3.507, 20.297], [3.511, 1.604, 17.071], [7.551, 0.922, 19.211], [9.927, 5.518, 17.006], [0.952, 5.352, 24.537], [0.445, 9.928, 15.597], [8.642, 5.35, 24.588], [4.833, 5.347, 23.06], [9.04, 2.265, 19.306], [6.203, 1.85, 24.532], [4.894, 8.866, 20.939], [1.61, 5.384, 20.568], [8.723, 6.982, 18.122], [7.372, 5.721, 18.837], [8.972, 0.097, 22.779], [0.998, 0.096, 22.589], [6.247, 0.097, 22.579], [9.826, 0.972, 16.429], [10.083, 5.351, 23.064], [7.42, 4.204, 16.911], [5.625, 6.691, 16.659], [3.994, 3.467, 15.106], [4.161, 0.238, 17.187], [0.144, 5.72, 14.717], [0.054, 8.484, 15.827], [1.758, 4.304, 14.475], [3.132, 3.093, 12.761], [10.197, 6.623, 19.441], [1.377, 7.598, 15.723], [8.222, 10.45, 16.51], [5.55, 3.325, 18.289], [4.763, 0.049, 18.659], [3.757, 5.375, 13.406], [8.995, 7.054, 12.091], [7.123, 6.892, 16.464], [5.376, 5.168, 16.616], [3.158, 4.055, 13.994], [9.64, 7.788, 14.84], [8.89, 2.612, 17.304], [6.04, 7.1, 20.127], [5.462, 0.041, 16.419], [10.019, 8.376, 17.26], [9.108, 1.084, 12.202]]}, "structure_after_r2SCAN": {"cell_angstrom": [10.5, 10.5, 30.0], "elements": "O O O O Si O Si O O O O O Si O O Si Si Si O Si Si O O O Si O Si O O Si O O O Si O O O O O Si Si O O Si O O O O O Si Si O O O O O O Si Si O Si O O O Si Si O O Si O O Si O O Hf Hf O O O O O O O O O Hf Hf O Hf O Hf Hf Hf Hf O O Hf O Hf O O O O O O O O Hf Hf O Hf Hf Hf O O O Hf O O O O O O Hf O Hf O O O O O O Hf Hf O O O Hf O O O O Hf Hf Gd P O P Gd P O O O O O O O O Gd O O P O O Gd O O O", "tags": "101100001101111010111001000011101101111100010001011101000000111001010010112112121122211212111222212212111212222211222221211211111212212111122212111111111111111111111111", "positions_angstrom": [[4.405, 8.259, 10.217], [8.443, 6.073, 7.949], [6.217, 5.037, 12.811], [5.201, 10.034, 12.012], [9.724, 2.888, 8.431], [2.887, 0.908, 8.135], [4.263, 3.494, 7.103], [10.034, 6.24, 5.94], [0.983, 9.379, 10.096], [10.483, 8.641, 12.301], [4.219, 4.968, 6.436], [10.32, 6.502, 10.172], [3.501, 1.788, 9.324], [4.573, 5.682, 10.77], [1.75, 4.455, 10.716], [7.697, 0.242, 5.96], [10.547, 1.395, 12.933], [8.454, 5.959, 6.316], [6.833, 1.552, 11.2], [1.913, 3.062, 11.488], [4.932, 5.862, 12.354], [3.634, 6.554, 8.298], [2.22, 6.694, 6.134], [1.203, 0.398, 12.436], [1.938, 1.7, 7.049], [7.77, 4.581, 5.726], [6.352, 8.117, 6.22], [4.83, 7.526, 6.076], [7.984, 5.903, 10.531], [5.883, 0.349, 10.784], [8.22, 3.462, 12.03], [3.028, 2.708, 6.347], [8.917, 8.794, 9.167], [9.072, 5.672, 9.399], [8.655, 2.882, 7.243], [9.064, 2.114, 9.748], [4.952, 7.467, 12.633], [0.537, 2.826, 12.284], [7.511, 3.522, 14.69], [8.357, 2.071, 11.23], [7.491, 9.409, 8.603], [9.236, 10.458, 5.517], [0.541, 7.594, 8.034], [1.222, 9.429, 11.735], [6.641, 9.567, 5.488], [3.904, 3.24, 8.695], [10.012, 4.357, 9.065], [6.761, 9.789, 9.963], [6.643, 8.289, 7.803], [3.766, 6.806, 9.87], [7.605, 4.297, 13.284], [2.743, 8.966, 12.155], [7.672, 0.173, 7.595], [0.6, 6.02, 12.493], [0.144, 10.117, 7.802], [0.609, 8.67, 5.633], [5.844, 3.1, 6.932], [0.024, 8.908, 8.882], [0.727, 7.261, 6.434], [7.322, 1.73, 5.408], [1.128, 5.923, 10.988], [2.356, 1.956, 10.435], [2.295, 6.899, 10.517], [1.306, 0.767, 5.877], [0.179, 10.134, 6.171], [4.286, 8.711, 11.791], [0.671, 2.4, 7.85], [8.666, 5.492, 13.552], [3.73, 6.478, 6.7], [7.495, 7.1, 5.674], [4.746, 0.981, 9.866], [7.357, 3.101, 6.315], [8.12, 3.192, 19.882], [10.622, 1.546, 20.703], [7.853, 6.785, 23.89], [1.549, 7.136, 20.203], [2.886, 5.157, 16.661], [9.0, 1.536, 24.318], [0.387, 3.4, 18.954], [9.327, 3.287, 22.505], [3.421, 9.304, 16.687], [7.781, 8.2, 18.6], [3.75, 5.032, 24.316], [1.353, 3.283, 22.312], [1.314, 8.535, 24.271], [7.175, 9.863, 17.695], [3.252, 7.228, 16.611], [9.002, 8.534, 24.318], [1.838, 3.017, 20.22], [6.601, 3.288, 22.305], [1.031, -0.211, 20.049], [4.156, 3.423, 16.954], [1.349, 5.022, 18.083], [7.853, 3.285, 23.892], [3.756, 8.539, 24.314], [6.56, 8.537, 24.259], [5.192, 8.538, 22.785], [10.65, 8.576, 20.68], [10.444, 8.536, 22.796], [3.755, 1.536, 24.314], [10.354, 1.583, 14.519], [4.072, 3.285, 22.497], [5.229, 1.529, 20.688], [4.933, 7.033, 15.413], [5.408, 4.915, 20.619], [4.076, 6.786, 22.505], [10.748, 0.386, 18.286], [5.192, 1.537, 22.784], [7.856, -0.216, 23.891], [1.311, 1.537, 24.273], [10.444, 1.536, 22.797], [2.606, 3.284, 23.895], [4.238, -0.23, 20.242], [2.341, 6.914, 18.35], [9.325, 6.789, 22.5], [6.555, 5.036, 24.262], [2.606, 6.785, 23.896], [6.602, 6.784, 22.303], [1.354, 6.788, 22.311], [2.605, 9.0, 19.998], [4.075, -0.212, 22.498], [2.882, 3.459, 18.506], [2.631, 1.107, 20.118], [2.61, -0.215, 23.896], [5.253, 7.008, 17.766], [6.212, 3.181, 20.054], [3.793, 1.319, 16.788], [7.812, 0.644, 18.948], [10.135, 5.217, 16.832], [1.308, 5.04, 24.263], [0.683, 9.653, 15.328], [8.998, 5.038, 24.314], [5.189, 5.035, 22.787], [9.34, 1.934, 19.075], [6.56, 1.538, 24.258], [5.209, 8.602, 20.696], [1.9, 5.084, 20.269], [9.012, 6.724, 17.882], [7.674, 5.478, 18.619], [9.328, -0.215, 22.505], [1.354, -0.216, 22.316], [6.603, -0.215, 22.305], [10.09, 0.65, 16.245], [10.44, 5.039, 22.79], [7.698, 3.896, 16.802], [5.88, 6.417, 16.443], [4.17, 3.291, 14.872], [4.423, -0.058, 16.894], [0.133, 5.389, 14.523], [0.298, 8.216, 15.587], [1.85, 4.028, 14.434], [3.177, 3.037, 12.573], [10.486, 6.354, 19.194], [1.583, 7.298, 15.461], [8.482, 10.14, 16.3], [5.789, 3.019, 18.075], [4.998, -0.249, 18.38], [3.713, 5.29, 13.341], [9.003, 7.146, 12.121], [7.373, 6.616, 16.252], [5.622, 4.9, 16.471], [3.228, 3.904, 13.864], [9.797, 7.553, 14.672], [9.198, 2.285, 17.107], [6.336, 6.822, 19.875], [5.732, -0.25, 16.147], [10.317, 8.112, 17.039], [9.164, 1.023, 12.171]]}, "run_times": ["melt and quench of 2 cells with the learned potential PET-MAD, 64 runs (168 atoms): 2,026 to 5,715 s each on 4 vCPUs (AMD EPYC, Intel Xeon).", "r²SCAN relaxation in VASP, 127 runs (168 atoms): 1,042 to 12,945 s each on 16 vCPUs (AMD EPYC, Intel Xeon).", "HSE06 single point in VASP, 4 runs (168 atoms): 2,112 to 3,821 s each on 16 vCPUs (AMD EPYC)."]}